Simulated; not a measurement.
{"formula": "Ba2Cu2P2Te2O13", "space_group": "C2/c", "property": "lattice thermal conductivity", "of": {"temperature_K": 300}, "method": {"name": "the phonons' Boltzmann equation with three-phonon, four-phonon and isotope scattering but none by spins, and wave-like tunnelling between branches, on forces from r²SCAN", "program": "The DFT code, phono3py 4.13 and FourPhonon 1.3, with our own scripts for the force constants", "known_error": "In our test of r²SCAN near 300 K on 44 crystals that are bonded in three dimensions, it lay typically 13% above single crystals' measured values and 50% above polycrystals', and one in ten was off by a factor of 2. None of those was a metal or a magnet, or held hydrogen."}, "notes": ["The conductivity is a mean over directions, for the perfect lattice as it is at 0 K, whether or not that survives to this temperature.", "The force constants were fitted to the forces in 70 randomly displaced supercells, with Born charges found by perturbation theory with PBEsol+U, on the crystal as relaxed in that, with a U of 7 eV on Cu.", "The forces are those of the ferrimagnetic state that was calculated, at 0 K. Heat that the spins carry is left out, and so is their scattering of phonons. That scattering would lower the lattice's part, above all where the spins are disordered. In our test at 300 K, MnF₂, MnO and MnTe, and NiO and Fe₂O₃ with a U, came out at 0.7 to 1.4 times their measured conductivities, but Cr₂O₃ at 3.4 times.", "The strongest bonds set the cubic forces' share, which says little of a loosely held atom.", "The carriers' medians are weighted by the heat that each mode carries, and that of the free path needn't be the product of the other two. These medians follow whichever modes still carry the heat, so more scattering can raise them.", "The carriers' speed along a direction is only its part that way, and the figures that name no direction are of the mean.", "Branches are counted from the lowest at each wavevector.", "The phonons' mesh has 90 wavevectors, and a listed mode's share of the heat is that of all its equivalent wavevectors together. The modes nearest Γ also stand for the longer waves that the mesh misses, so their shares, and those of the lowest frequencies, depend on the mesh. The four-phonon rates are sampled at random, so the lifetime and share of a mode that is scattered mostly that way can be far off.", "Tunnelling between branches is in the conductivity, and is left out of the shares of the heat and of the medians.", "An element's sites are numbered in the order in which the structure lists them.", "The heat capacity and the diffusivity too are the vibrations' alone.", "Wavevectors q are in the reciprocal axes of the conventional cell.", "The values leave out spin–orbit coupling.", "The remaining notes are on the crystal's structure and ground state.", "r²SCAN can choose the wrong magnetic order, or give one to a crystal that really has none."], "caution": "Some of these results are doubtful; see the notes after them.", "values": {"conductivity_W_per_m_K": 1.3, "conductivity_by_axis_W_per_m_K": {"a": 1.9, "b": 0.54, "c": 1.4}, "isotopically_pure_conductivity_W_per_m_K": 1.3, "conductivity_in_100_nm_grains_W_per_m_K": 1.2, "conductivity_by_axis_within_one_100_nm_grain_W_per_m_K": {"a": 1.7, "b": 0.48, "c": 1.3}, "frequency_below_which_heat_is_carried_in_100_nm_grains_cm-1": {"50%": 44, "90%": 201}, "percent_of_heat_by_the_lowest_three_branches_in_100_nm_grains": 57, "lattice_thermal_diffusivity_mm2_per_s": 0.59, "isochoric_heat_capacity_MJ_per_m3_K": 2.17, "heat_carriers": {"median_free_path_nm": 8.0, "median_speed_km_per_s": 2.0, "median_lifetime_ps": 3.9, "percent_of_heat_capacity_that_carries_half_the_heat": 0.69}, "heat_carriers_along_the_best_direction": {"median_speed_km_per_s": 1.8, "median_lifetime_ps": 5.0, "percent_of_heat_capacity_that_carries_half_the_heat": 0.34}, "heat_carriers_along_the_worst_direction": {"median_speed_km_per_s": 1.4, "median_lifetime_ps": 6.8, "percent_of_heat_capacity_that_carries_half_the_heat": 0.19}, "frequency_below_which_heat_is_carried_cm-1": {"50%": 40, "90%": 179}, "percent_of_heat_by_frequency_cm-1": {"0 to 50": 63, "50 to 100": 17, "100 to 150": 7, "150 to 200": 4, "200 to 250": 2, "250 to 300": 1, "300 to 350": 1, "over 350": 5}, "percent_of_heat_by_branch": {"1": 21, "2": 20, "3": 22, "4": 5, "5": 2, "6": 2, "7 to 126": 29}, "modes_that_carry_the_most_heat": [{"branch": 3, "at": "q = (1/3, 1/5, 0)", "equivalent_wavevectors": 4, "frequency_cm-1": 44, "speed_km_per_s": 4.3, "lifetime_ps": 6.8, "percent_of_heat": 7.3}, {"branch": 3, "at": "q = (1/3, 0, 0)", "equivalent_wavevectors": 2, "frequency_cm-1": 37, "speed_km_per_s": 5.4, "lifetime_ps": 12, "percent_of_heat": 7.0}, {"branch": 1, "at": "q = (1/3, 0, 0)", "equivalent_wavevectors": 2, "frequency_cm-1": 11, "speed_km_per_s": 2.0, "lifetime_ps": 64, "percent_of_heat": 5.4}, {"branch": 2, "at": "q = (1/3, 0, 0)", "equivalent_wavevectors": 2, "frequency_cm-1": 21, "speed_km_per_s": 3.1, "lifetime_ps": 19, "percent_of_heat": 3.9}, {"branch": 3, "at": "q = (0, 1/5, 0)", "equivalent_wavevectors": 2, "frequency_cm-1": 30, "speed_km_per_s": 3.1, "lifetime_ps": 9.6, "percent_of_heat": 3.3}, {"branch": 2, "at": "q = (0, 1/5, 1/3)", "equivalent_wavevectors": 4, "frequency_cm-1": 40, "speed_km_per_s": 2.9, "lifetime_ps": 4.8, "percent_of_heat": 2.8}, {"branch": 2, "at": "q = (1/3, 1/5, 0)", "equivalent_wavevectors": 4, "frequency_cm-1": 26, "speed_km_per_s": 2.4, "lifetime_ps": 7.5, "percent_of_heat": 2.5}, {"branch": 2, "at": "q = (0, 1/5, 0)", "equivalent_wavevectors": 2, "frequency_cm-1": 20, "speed_km_per_s": 2.1, "lifetime_ps": 15, "percent_of_heat": 2.4}], "heat_capacity_weighted_anharmonic_linewidth_percent_of_frequency": 3.7, "cubic_forces_at_classical_thermal_displacements_percent_of_harmonic": 15, "four_phonon_percent_of_heat_carrying_phonons_scattering": 19, "tunnelling_percent_of_conductivity": 38}, "structure": {"cell": {"a": 17.657, "b": 7.375, "c": 9.192, "beta": 99.95}, "sites": [["Ba", "8f", 0.1439, 0.1304, 0.6069], ["Cu", "4c", 0.25, 0.25, 0], ["Cu", "4e", 0, 0.1923, 0.25], ["P", "8f", 0.1637, 0.3325, 0.2676], ["Te", "8f", 0.0587, 0.3459, 0.9293], ["O", "4e", 0, 0.7821, 0.25], ["O", "8f", 0.0001, 0.2074, 0.46], ["O", "8f", 0.1109, 0.1679, 0.2879], ["O", "8f", 0.1155, 0.4705, 0.1627], ["O", "8f", 0.1413, 0.1878, 0.9297], ["O", "8f", 0.1962, 0.4131, 0.4177], ["O", "8f", 0.2316, 0.2573, 0.1993]], "relaxed_in": "r²SCAN", "starting_structure": "a measured one from the Crystallography Open Database"}, "ground_state": {"method": "r²SCAN", "program": "dft", "energy_above_hull_meV_per_atom": 0, "magnetic_order": "ferrimagnetic"}, "notes_on_the_results": {"notes": ["The conductivity would be 16% higher without four-phonon scattering, and unchanged in the relaxation-time approximation.", "Our own correction for the longest sound waves, which phono3py's mesh samples poorly, gives 8% of the conductivity.", "The grains' walls are taken to scatter every phonon. The conductivity in grains includes 0.49 W/(m K) of tunnelling, which was calculated again with the walls' scattering added to the modes' widths. The values by axis within one grain include tunnelling.", "Tunnelling isn't calculated again for the mean values without four-phonon scattering and with one isotope of each element, but is held at 0.49 W/(m K).", "By the fitted force constants, the lowest optical mode at Γ is 56 cm⁻¹, with 39% of its kinetic energy on Cu (36% on Cu1), 32% on O (12% on O4) and 14% on Te; and the lowest mode of the waves that double the cell, at the zone-boundary point q = (1, 0, 0), is 11 cm⁻¹, with 31% of its kinetic energy on Ba, 24% on O, 23% on Te and 15% on Cu. Under 40 cm⁻¹ the fit can be off by tens of cm⁻¹, and can hide a weak instability. A mode can be low because its atoms are heavy, so these shares needn't show which atom is held most loosely.", "In its harmonic spectrum, by frozen waves, a mode at Γ or on the zone's boundary is too soft, beside the calculation's noise, to be sure of its frequency or that it's real.", "The remaining notes are on the crystal's structure and ground state.", "Its opposed Cu moments are equal, as in an antiferromagnet, and it counts as ferrimagnetic only because no symmetry relates their sites.", "Without a U, the gap in r²SCAN of a compound with moments on an open d shell can be several times too narrow."]}, "run_times": {"this_property": ["Drawing of randomly displaced supercells: 5 s on 4 vCPUs (AMD EPYC).", "r²SCAN single point, 74 runs (spin-polarised): from 37 s (126 atoms, 4 k-points) to 3.8 min (210 atoms, 2×2×2 k-mesh) on 16 vCPUs (AMD EPYC), summing to 1.9 h.", "PBEsol+U single point, 3 runs (42 atoms, spin-polarised): from 17 s (18 k-points) to 33 s (64 k-points) on 16 vCPUs (AMD EPYC), summing to 70 s.", "PBEsol+U search for the lowest filling of the orbitals (42 atoms, 6 k-points, spin-polarised, light settings): 55 s on 4 vCPUs (AMD EPYC).", "PBEsol+U relaxation (42 atoms, 18 k-points, spin-polarised, 9 steps): 40 s on 16 vCPUs (AMD EPYC).", "PBEsol+U single point with band energies, 2 runs (42 atoms, 64 k-points, spin-polarised): 38 s (bands at 14 k-points) and 60 s (bands at 52 k-points) on 16 vCPUs (AMD EPYC).", "PBEsol+U DFPT permittivity and Born charges with their ground state (42 atoms, 30 k-points, further k-points of its own for the field's response, spin-polarised): 2.4 min on 16 vCPUs (AMD EPYC).", "phono3py and FourPhonon, phonon Boltzmann transport with three-phonon scattering and randomly sampled four-phonon processes, after a fit of force constants to given forces (42 atoms, 90 three-phonon q-points): 13 min on 16 vCPUs (AMD EPYC).", "Together these used 36 vCPU-hours."]}}